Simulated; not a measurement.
{"formula": "Na4SeO5", "space_group": "P-1", "property": "orbital make-up of the electronic states", "method": {"name": "r²SCAN, with Löwdin's projections of the states", "program": "our DFT code", "known_error": "In our tests on 61 crystals, our DFT code and VASP agreed within 0.05 eV on a centre and 1 point on a share nine times in ten, but another choice of orbitals often changes a share by 10 to 60% of itself, and typically moves a centre by 0.1 eV, or by 0.3 for an early metal's d and 0.7 for a metal's p."}, "notes": ["Our DFT code projects the states on free atoms' orbitals, made orthogonal by Löwdin's method, and our own script averages over energy, so counts and shares are approximate.", "A shell's centre is the mean energy of the middle 80% of its filled states, over all its element's atoms, and its marks are the means around their 10% and 90% points. Its count includes its share of the bonds, so a formally empty shell has one too.", "What a shell has below the lowest energy that is counted, as in the 2s bands of N, O and F, is left out, so its count can be short.", "Energies are from the valence-band top, and states are counted down to −12 eV. A shell may have gaps between its marks, so its centre is a mean and needn't be a level. Weight in a distant band can pull a mark far out, and the centre too.", "The shares of the highest filled and the lowest empty state are means over any states that are degenerate with them. Those within 0.3 eV can differ, since a flatter band nearby can outweigh that state.", "These states are calculated without spin–orbit coupling, which would split Se 4p.", "The remaining notes are on the crystal's structure and ground state.", "The gap in r²SCAN is typically 20 to 30% too narrow, by our tests."], "caution": "Some of these results are doubtful; see the notes after them.", "structure": {"cell": {"a": 5.561, "b": 9.82, "c": 9.828, "alpha": 113.35, "beta": 96.34, "gamma": 95.92}, "sites": [["Na", "1a", 0, 0, 0], ["Na", "1h", 0.5, 0.5, 0.5], ["Na", "2i", 0.0015, 0.3982, 0.6009], ["Na", "2i", 0.0064, 0.8083, 0.2002], ["Na", "2i", 0.2372, 0.5497, 0.9358], ["Na", "2i", 0.2482, 0.9422, 0.5432], ["Na", "2i", 0.2687, 0.3581, 0.1544], ["Na", "2i", 0.2791, 0.1643, 0.3622], ["Na", "2i", 0.4949, 0.9009, 0.0956], ["Se", "2i", 0.2139, 0.7797, 0.755], ["Se", "2i", 0.484, 0.2952, 0.7335], ["O", "2i", 0.0523, 0.3511, 0.3422], ["O", "2i", 0.1186, 0.9464, 0.7719], ["O", "2i", 0.1355, 0.7738, 0.9263], ["O", "2i", 0.208, 0.6088, 0.1907], ["O", "2i", 0.2097, 0.1906, 0.6035], ["O", "2i", 0.3257, 0.7288, 0.5839], ["O", "2i", 0.3825, 0.318, 0.8982], ["O", "2i", 0.4001, 0.8773, 0.3167], ["O", "2i", 0.412, 0.4539, 0.7081], ["O", "2i", 0.4773, 0.157, 0.1521]], "relaxed_in": "r²SCAN", "starting_structure": "a calculated one from the Materials Project"}, "values": {"filled_shells": {"Se 4p": {"electrons_per_atom": 1.5, "centre_eV": -5.91, "lower_mark_eV": -6.2, "upper_mark_eV": -5.7}, "O 2p": {"electrons_per_atom": 5.1, "centre_eV": -2.35, "lower_mark_eV": -5.8, "upper_mark_eV": -0.7}}, "shares_within_0.3_eV_of_the_valence_band_top_percent": {"O 2p": 99, "the rest": 1}, "shares_within_0.3_eV_of_the_conduction_band_bottom_percent": {"O 2p": 39, "Se 4p": 5, "the rest": 55}, "shares_of_the_highest_filled_state_percent": {"O 2p": 99, "the rest": 1}, "shares_of_the_lowest_empty_state_percent": {"O 2p": 35, "Se 4p": 5, "the rest": 60}}, "ground_state": {"method": "r²SCAN", "program": "our DFT code", "energy_above_hull_meV_per_atom": 0, "magnetic_order": "none"}, "notes_on_the_results": {"notes": ["The rest of the states lies in shells that aren't named, such as most elements' outer s, or in no orbital, as between the atoms. At the conduction-band bottom it is so large that the named shells are a poor description. Most metals' empty p shells aren't projected on, so their neighbours' counts and shares take in part of that weight.", "The remaining notes are on the crystal's structure and ground state.", "Learned potentials relaxed some other structures of this formula and put them higher, and DFT didn't calculate them, so one may still be lower."]}, "run_times": {"this_property": ["Our DFT code, r²SCAN single point with density of states (40 atoms, 45 k-points, 490-point k-mesh for the density of states): 2.6 min on 16 vCPUs (AMD EPYC)."]}}